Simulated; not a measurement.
{"formula": "AgMnO4", "space_group": "P2_1/c", "property": "self-trapping of a carrier as a small polaron", "of": {"carrier": "electron"}, "method": {"name": "r²SCAN supercell at one k-point, searched from several distortions in PBEsol, with the carrier's self-interaction avoided by taking its energy from an orbital of the distorted, neutral cell and its forces from a run with a twentieth of it", "program": "VASP 6.6.1, with our DFT code for the permittivities", "known_error": "In 34 cases in oxides and halides, of which only three were free holes, it agreed with measurement on whether a carrier traps itself."}, "notes": ["A starting distortion around a single atom was calculated for Mn, and for no other element.", "Only a few of the crystal's bonds and sites were distorted, so a trap elsewhere isn't ruled out.", "The remaining notes are on the crystal's structure and ground state.", "r²SCAN puts Cu's and Ag's filled d levels too high, so such a compound's gap is typically 0.8 to 1.5 eV too narrow, and can close."], "caution": "Some of these results are doubtful; see the notes after them.", "structure": {"cell": {"a": 5.568, "b": 8.269, "c": 8.687, "beta": 126.11}, "sites": [["Ag", "4e", 0.0986, 0.0395, 0.343], ["Mn", "4e", 0.3915, 0.6884, 0.6532], ["O", "4e", 0.1973, 0.646, 0.0892], ["O", "4e", 0.23, 0.5612, 0.4826], ["O", "4e", 0.2818, 0.2264, 0.788], ["O", "4e", 0.4212, 0.6152, 0.8369]], "relaxed_in": "r²SCAN", "starting_structure": "a measured one from the Crystallography Open Database"}, "values": {"trapping_energy_eV": 0.0}, "ground_state": {"method": "r²SCAN", "program": "our DFT code", "energy_above_hull_meV_per_atom": 75, "magnetic_order": "none"}, "notes_on_the_results": {"notes": ["The supercell has 96 atoms, and its images lie 11.1 Å apart. In that cell, at one mean-value k-point, away from Γ, VASP relaxed one starting distortion with PBEsol, in which it never bound the electron, and then that one with r²SCAN. In r²SCAN, at that k-point, the undistorted cell's lowest empty orbital is 64% on Mn and 31% on O, counting only what lies within spheres about the atoms, which would miss much of it if it is s-like.", "No self-trapped electron was found. From the likeliest starting structure it spread too far to count as localised in both functionals, even when the forces that it exerts on the atoms were artificially increased. So the trapping energy is given as 0. A large polaron, wider than the cell, isn't ruled out.", "Another form of this crystal is 5 meV per atom lower, so this one may be unstable to a distortion that this supercell can't hold."]}, "run_times": {"this_property": ["Our DFT code, r²SCAN single point (24 atoms, 36 k-points): 14 s on 4 vCPUs (Intel Xeon 6975P-C).", "Our DFT code, r²SCAN DFPT Γ-point phonons, permittivity and Born charges with their ground state (24 atoms, 120 k-points, further k-points of its own for the field's response): 10 min on 16 vCPUs (Intel Xeon)."]}}